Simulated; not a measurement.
{"formula": "Ti2SnC", "space_group": "P6_3/mmc", "property": "relaxed structure and ground state", "method": {"name": "LAK", "program": "VASP 6.6.1", "in_general": "The crystal is relaxed with density functional theory in VASP, a plane-wave PAW code, using LAK, a meta-GGA functional, with spin. DFT starts from a learned potential's guess (PET-MAD or PET-OMat) where that lies near the starting structure, and from the starting structure too where the guess goes far. A few collinear magnetic orders are tried wherever a moment survives, and the relaxation keeps the starting symmetry unless such an order lowers it. All this is at 0 K, for perfectly ordered crystals, without zero-point energy, spin–orbit coupling, a Hubbard U or long-range dispersion forces. VASP gives the energies, forces and stresses, and our own optimiser moves the atoms and the cell, with the stress corrected for the finite cutoff."}, "structure": {"cell": {"a": 3.193, "c": 13.85}, "sites": [["Ti", "4f", "1/3", "2/3", 0.5807], ["Sn", "2c", "1/3", "2/3", 0.25], ["C", "2a", 0, 0, 0]], "relaxed_in": "LAK", "starting_structure": "a calculated one from the Materials Project", "before_relaxation": {"space_group": "P6_3/mmc", "cell": {"a": 3.17, "c": 13.695}, "sites": [["Ti", "4f", "1/3", "2/3", 0.5813], ["Sn", "2c", "1/3", "2/3", 0.25], ["C", "2a", 0, 0, 0]]}}, "values": {"volume_Å3_per_atom": 15.29, "density_g_per_cm3": 6.15, "formation_energy_eV_per_atom": -0.648, "band_gap_eV": 0.0, "magnetic_order": "none"}, "notes_on_the_results": {"notes": ["Relaxed Ti₂SnC: space group P6_3/mmc, 8 atoms in the primitive cell, 15.29 Å³ per atom, 6.15 g/cm³", "Neighbours: Ti has 3 C at 2.16 Å, 9 Ti (3 at 2.90 and 6 at 3.19 Å) and 3 Sn at 2.98 Å. Sn has 6 Ti at 2.98 Å and 6 Sn at 3.19 Å [anticuboctahedron]. C has 6 Ti at 2.16 Å [CTi₆ octahedron, angles 84 to 96°].", "Formation energy: −0.648 eV per atom, from ω-Ti (space group P6/mmm, ferrimagnetic in LAK, unlike the real metal; LAK puts this form 16 meV per atom lower than hcp Ti), grey Sn (space group Fd-3m) and graphite (space group P6_3/mmc).", "Magnetism: no moments. No lower state came from starting with parallel spins.", "Band gap (LAK): none, so it is a metal. The density of states at the Fermi level, averaged over about 0.1 eV, is 0.40 per eV per atom."]}, "run_times": {"this_calculation": ["VASP, LAK single point, 4 runs (8 atoms): from 1.7 min (300 k-points, light settings) to 3.5 min (441 k-points) on 4 vCPUs (Intel Xeon), summing to 11 min.", "The learned potential PET-OMat, finite-difference Hessian to precondition DFT's relaxation (8 atoms): 9 s on 4 vCPUs (AMD EPYC).", "VASP, LAK relaxation (8 atoms, 300 k-points, 3 steps): 5.5 min on 4 vCPUs (Intel Xeon).", "VASP, LAK single point with band energies (8 atoms, 432 k-points, bands at 114 k-points): 8.7 min on 4 vCPUs (Intel Xeon).", "Together these used 99 vCPU-minutes."]}}